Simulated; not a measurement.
{"formula": "FeIr2", "space_group": "I4_1/amd", "property": "magnetic ground state among collinear orders", "method": {"name": "r²SCAN", "program": "dft", "known_error": "On metals of V to Ni other than oxides and halides in our tests, it told rightly whether a magnet has a net moment or is an antiferromagnet in 82 of 96, made strong magnets' net moments 14% too large on average, and gave moments to 13 of 22 that have no magnetic order. Its competing phases and elements may have used any of our builds. Put on one zero, their energies agreed within 0.13 meV per atom in nine of ten, but about one magnetic run in fifty ended in another state."}, "notes": ["The moments are spins alone, and a site's is that within a sphere whose radius is about 0.4 of its atom's shortest bond.", "A label such as Ir1 counts that element's sites, in the structure's order.", "The values with spin–orbit coupling rest on a further run, with no atom moved and the spins started along c. All the others leave it out.", "r²SCAN puts the magnetic metals Cr, Fe and Co too low in energy beside many of their compounds, so one that has been made can seem unstable, most of all where that element is among its competing phases.", "Plain r²SCAN's moments in the antiferromagnetic metals that we tested were about right where the measured ones are large, but 1 to 2 μB too high where those are about 2 μB or less. Plain r²SCAN also gives moments, small or large, to many metals that have no magnetic order."], "caution": "Some of these results are doubtful; see the notes after them.", "values": {"magnetic_order": "antiferromagnetic", "kind_of_order_is_decided_in_this_method": true, "net_moment_μB_per_formula_unit": 0.0, "site_moments_μB": {"Fe": [3.17, -3.17], "Ir1": [0.05, -0.05], "Ir2": [0.18, -0.18]}, "with_spin_orbit": {"sizes_of_spin_moments_μB": {"Fe": 3.15, "Ir": {"from": 0.05, "to": 0.16}}}, "without_it_on_the_same_k_points": {"sizes_of_spin_moments_μB": {"Fe": 3.17, "Ir": {"from": 0.05, "to": 0.18}}}, "list_of_orders": [{"order": "the ground state's order (spins opposed in none of the Fe–Fe pairs at 2.73 Å, none at 3.78 Å and all at 3.79 Å)", "energy_meV_per_magnetic_atom": -85}, {"order": "spins opposed in 3/4 of the Fe–Fe pairs at 2.73 Å, half at 3.78 Å and all at 3.79 Å", "energy_meV_per_magnetic_atom": -65}, {"order": "spins opposed in 1/4 of the Fe–Fe pairs at 2.73 Å, half at 3.78 Å and none at 3.79 Å", "energy_meV_per_magnetic_atom": -51}, {"order": "spins opposed in 1/4 of the Fe–Fe pairs at 2.73 Å, half at 3.78 Å and all at 3.79 Å", "energy_meV_per_magnetic_atom": -50}, {"order": "parallel spins", "energy_meV_per_magnetic_atom": 0}, {"order": "spins opposed in all of the Fe–Fe pairs at 2.73 Å, none at 3.78 Å and all at 3.79 Å", "energy_meV_per_magnetic_atom": 37}]}, "structure": {"origin_choice": 2, "cell": {"a": 3.775, "c": 22.998}, "sites": [["Fe", "8e", 0, 0.25, 0.2938], ["Ir", "8e", 0, 0.25, 0.1258], ["Ir", "8e", 0, 0.25, 0.7914]], "relaxed_in": "r²SCAN", "starting_structure": "a calculated one from the Alexandria database"}, "ground_state": {"method": "r²SCAN", "program": "dft", "energy_above_hull_meV_per_atom": 49}, "notes_on_the_results": {"notes": ["By their coarse meshes of k-points, the list's energies can be several meV off.", "Spins are parallel out to 2.76 Å, and opposed in all of the Fe–Fe pairs at 3.73 Å and in none at 3.78 Å. The spins form (001) layers 2.0 to 3.7 Å apart, two up and two down.", "This is the lowest state found from 11 collinear starts. The list's distances and energies, per Fe, are from rougher runs with fewer k-points, on the structure relaxed from parallel spins. With the two compared states relaxed and with the full k-points, this state lies 88 meV per Fe below parallel spins. The list leaves out further states, from +12.9 up."]}}